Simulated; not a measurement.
{"formula": "LaGdAu2Ge2", "space_group": "P3m1", "property": "band gap", "method": {"name": "HSE06, without phonons or spin–orbit coupling", "program": "dft", "known_error": "In our tests HSE06 closed several narrow gaps, of up to 0.3 eV, and an optical one of 0.75 eV. A zero can also be false where the real crystal has a lower symmetry."}, "notes": ["The remaining notes are on the crystal's structure and ground state.", "r²SCAN can choose the wrong magnetic order in a metal."], "caution": "The crystal's structure or ground state is in some doubt; see the notes after the results.", "structure": {"cell": {"a": 4.46, "c": 7.891}, "sites": [["La", "1a", 0, 0, 0], ["Gd", "1a", 0, 0, 0.4956], ["Au", "1b", "1/3", "2/3", 0.2853], ["Au", "1c", "2/3", "1/3", 0.7446], ["Ge", "1b", "1/3", "2/3", 0.7092], ["Ge", "1c", "2/3", "1/3", 0.2261]], "relaxed_in": "r²SCAN", "starting_structure": "a calculated one from the Open Quantum Materials Database"}, "values": {"band_gap_eV": 0.0}, "ground_state": {"method": "r²SCAN", "program": "dft", "energy_above_hull_meV_per_atom": 0, "band_gap_eV": 0.0, "band_gap_with_spin_orbit_eV": 0.0, "magnetic_order": "antiferromagnetic", "kind_of_order_is_decided_in_this_method": false}, "notes_on_the_results": {"notes": ["The valence and conduction bands overlap, by at least 0.27 eV.", "The remaining notes are on the crystal's structure and ground state.", "The magnetic order is undecided, since the lowest states are too close to rank with confidence."]}, "run_times": {"this_property": ["HSE06 single point with band energies, 2 runs (12 atoms, 54 k-points, bands at 13 k-points, spin-polarised): 2.5 to 5.1 min each on 16 vCPUs (Intel Xeon).", "PBEsol+U single point, 2 runs (12 atoms, 8 k-points, spin-polarised): 10 to 13 s each on 4 vCPUs (Intel Xeon).", "PBEsol+U search for the lowest filling of the orbitals (12 atoms, 8 k-points, spin-polarised, light settings): 18 s on 4 vCPUs (Intel Xeon).", "Together these used 2.1 vCPU-hours."]}}